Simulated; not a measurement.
{"formula": "CoRh2IrAl4", "space_group": "R-3m", "property": "magnetic ground state among collinear orders", "method": {"name": "r²SCAN", "program": "dft", "known_error": "On metals of V to Ni other than oxides and halides in our tests, it told rightly whether a magnet has a net moment or is an antiferromagnet in 82 of 96, made strong magnets' net moments 14% too large on average, and gave moments to 13 of 22 that have no magnetic order. Its competing phases and elements may have used any of our builds. Put on one zero, their energies agreed within 0.13 meV per atom in nine of ten, but about one magnetic run in fifty ended in another state."}, "notes": ["The moments are spins alone, and a site's is that within a sphere whose radius is about 0.4 of its atom's shortest bond.", "The values with spin–orbit coupling rest on a further run, with no atom moved and the spins started along c. All the others leave it out.", "r²SCAN puts the magnetic metals Cr, Fe and Co too low in energy beside many of their compounds, so one that has been made can seem unstable, most of all where that element is among its competing phases.", "Plain r²SCAN's moments in the antiferromagnetic metals that we tested were about right where the measured ones are large, but 1 to 2 μB too high where those are about 2 μB or less. Plain r²SCAN also gives moments, small or large, to many metals that have no magnetic order."], "caution": "Some of these results are doubtful; see the notes after them.", "structure": {"cell": {"a": 4.181, "c": 20.513}, "sites": [["Co", "3a", 0, 0, 0], ["Rh", "6c", 0, 0, 0.2505], ["Ir", "3b", 0, 0, 0.5], ["Al", "6c", 0, 0, 0.1229], ["Al", "6c", 0, 0, 0.3732]], "relaxed_in": "r²SCAN", "starting_structure": "a calculated one from the Alexandria database"}, "values": {"magnetic_order": "antiferromagnetic", "kind_of_order_is_decided_in_this_method": true, "net_moment_μB_per_formula_unit": 0.0, "site_moments_μB": {"Co": [1.11, -1.11], "Ir": [0.1, -0.1]}, "with_spin_orbit": {"sizes_of_spin_moments_μB": {"Co": 1.12}}, "without_it_on_the_same_k_points": {"sizes_of_spin_moments_μB": {"Co": 1.12}}, "list_of_orders": [{"order": "the ground state's order (spins opposed in 2/3 of the Co–Co pairs at 4.18 Å and 2/3 at 7.24 Å)", "energy_meV_per_magnetic_atom": -71}, {"order": "spins opposed in 2/3 of the Co–Co pairs at 4.18 Å and half at 7.24 Å", "energy_meV_per_magnetic_atom": -41}, {"order": "parallel spins (0.9 μB on Co)", "energy_meV_per_magnetic_atom": 0}, {"order": "spins opposed in none of the Co–Co pairs at 4.18 Å and half at 7.24 Å", "energy_meV_per_magnetic_atom": 18.1}]}, "ground_state": {"method": "r²SCAN", "program": "dft", "energy_above_hull_meV_per_atom": 22}, "notes_on_the_results": {"notes": ["By their coarse meshes of k-points, the list's energies can be several meV off.", "Spins are opposed in 2/3 of the Co–Co pairs at 4.18 Å. The spins form alternating (012) layers, 3.4 Å apart.", "This is the lowest state found from six collinear starts. The list's distances and energies, per Co, are from rougher runs with fewer k-points, on the structure relaxed from parallel spins. With the two compared states relaxed and with the full k-points, this state lies 66 meV per Co below parallel spins. The list leaves out the state without moments, which lies at +45.", "In its magnetic order, a distortion strains the crystal by up to 0.2%, which is averaged out in the structure that is given."]}}